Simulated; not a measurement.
{"formula": "YCu3S3", "space_group": "R-3", "property": "elastic stiffness", "method": {"name": "r²SCAN, from the stresses under strains of about 1% with the atoms relaxed, at 0 K", "program": "dft", "known_error": "In our tests of r²SCAN on semiconductors and insulators without moments, the bulk modulus was typically 6% from the measured one (167 crystals), and the shear modulus 4%, mostly too high (57)."}, "notes": ["The constants are the independent ones, in Voigt's notation, with x along a and y in the plane of a and b.", "The first three moduli are a polycrystal's, as Hill's means of Reuss's and Voigt's bounds, and they give the sound speeds and the Debye temperature. The hydrostatic bulk modulus is a single crystal's, in the limit of zero pressure. The minimum conductivity is Cahill's estimate of what vibrations alone would carry in the same solid fully disordered, at high temperature, and isn't the crystal's.", "An elastically stable crystal can still have unstable vibrations.", "The remaining notes are on the crystal's structure and ground state.", "r²SCAN puts Cu's and Ag's filled d levels too high, so such a compound's gap is typically 0.6 to 1.1 eV too narrow, and can close."], "values": {"bulk_modulus_GPa": 83.7, "shear_modulus_GPa": 38.4, "young_modulus_GPa": 100.0, "poisson_ratio": 0.3, "elastically_stable": true, "elastic_constants_GPa": {"C11": 145, "C12": 56.1, "C13": 49.3, "C33": 154, "C44": 30.1, "C14": 1.2, "C15": -8.3}, "density_g_per_cm3": 5.1, "hydrostatic_bulk_modulus_GPa": 83.7, "bulk_modulus_bounds_GPa": [83.7, 83.7], "shear_modulus_bounds_GPa": [36.6, 40.3], "universal_anisotropy_index": 0.5, "bulk_over_shear_modulus": 2.18, "young_moduli_along_x_y_z_GPa": [113, 113, 130], "linear_compressibilities_along_x_y_z_per_TPa": [4.0, 4.0, 3.94], "longitudinal_sound_speed_km_per_s": 5.14, "transverse_sound_speed_km_per_s": 2.75, "mean_sound_speed_km_per_s": 3.07, "debye_temperature_K": 352, "minimum_lattice_thermal_conductivity_W_per_m_K": 0.88}, "measured": ["Measured on Cu3YS3 (trigonal, P-3): density 4.9 g/cm³ (X-ray)."], "structure": {"cell": {"a": 6.658, "c": 19.115}, "sites": [["Y", "6c", 0, 0, 0.1665], ["Cu", "18f", 0.0001, 0.3389, 0.6237], ["S", "18f", -0.0002, 0.334, 0.0824]], "relaxed_in": "r²SCAN", "starting_structure": "a calculated one from the Materials Project"}, "ground_state": {"method": "r²SCAN", "program": "dft", "energy_above_hull_meV_per_atom": 0, "magnetic_order": "none"}, "notes_on_the_results": {"notes": ["The remaining notes are on the crystal's structure and ground state.", "An estimate puts this formula's other structure higher. It rests on a stored DFT result in the DFT code's r²SCAN+rVV10, shifted by a fit to the scale of the DFT code's r²SCAN. Only the shift depends on a structure that a learned potential relaxed."]}, "run_times": {"this_property": ["r²SCAN relaxation in a fixed cell for the elastic constants, 2 runs (14 atoms, 98 k-points, 4 steps): 13 to 16 s each on 16 vCPUs (AMD EPYC).", "r²SCAN relaxation in a fixed cell for the elastic constants, 2 runs (14 atoms, 98 k-points, 4 steps): 4 s each on one H100 GPU.", "r²SCAN relaxation in a fixed cell for the elastic constants (14 atoms, 98 k-points, 2 steps): 17 s on 4 vCPUs (Intel Xeon 6975P-C).", "Together these used 8.9 vCPU-minutes and 7 s of an H100."]}}